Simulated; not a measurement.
{"formula": "Rh2FeGa", "space_group": "Fm-3m", "property": "magnetic ground state among collinear orders", "method": {"name": "r²SCAN", "program": "dft", "known_error": "On metals of V to Ni other than oxides and halides in our tests, it told rightly whether a magnet has a net moment or is an antiferromagnet in 82 of 96, made strong magnets' net moments 14% too large on average, and gave moments to 13 of 22 that have no magnetic order. Its competing phases and elements may have used one too. Put on one zero, their energies agreed within 0.13 meV per atom in nine of ten, but about one magnetic run in fifty ended in another state."}, "notes": ["The moments are spins alone, and a site's is that within a sphere whose radius is about 0.4 of its atom's shortest bond.", "Moments that are too large can reverse the polarisation's sign, as they do in iron.", "In our tests r²SCAN made most magnetic metals' net moments too large, a few by over half. A weak moment can be several times too large, and even a large one may not be real."], "caution": "Some of these results are doubtful; see the notes after them.", "structure": {"cell": {"a": 5.987}, "sites": [["Rh", "8c", 0.25, 0.25, 0.25], ["Fe", "4a", 0, 0, 0], ["Ga", "4b", 0.5, 0.5, 0.5]], "relaxed_in": "r²SCAN", "starting_structure": "a calculated one from the Open Quantum Materials Database"}, "values": {"magnetic_order": "ferromagnetic", "kind_of_order_is_decided_in_this_method": true, "net_moment_μB_per_formula_unit": 4.49, "magnetisation_T": 0.97, "site_moments_μB": {"Rh": 0.58, "Fe": 3.42}, "spin_polarisation_at_fermi_level_percent": -76, "list_of_orders": [{"order": "parallel spins", "energy_meV_per_magnetic_atom": 0}, {"order": "spins opposed in 1/4 of the Fe–Fe pairs at 4.23 Å and half at 5.99 Å", "energy_meV_per_magnetic_atom": 43}, {"order": "spins opposed in 2/3 of the Fe–Fe pairs at 4.23 Å and 1/3 at 5.99 Å", "energy_meV_per_magnetic_atom": 100}, {"order": "spins opposed in 2/3 of the Fe–Fe pairs at 4.23 Å and none at 5.99 Å", "energy_meV_per_magnetic_atom": 108}]}, "ground_state": {"method": "r²SCAN", "program": "dft", "energy_above_hull_meV_per_atom": 0}, "notes_on_the_results": {"notes": ["By their coarse meshes of k-points, the list's energies can be several meV off.", "The polarisation is averaged over about 0.1 eV, and is negative since it favours the minority spin.", "This is the lowest state found from seven collinear starts. The list's distances and energies, per Fe, are from rougher runs with fewer k-points, on the structure relaxed from parallel spins. With the full k-points, and relaxed only where that promised a gain, the best other state of short period (spins opposed in 2/3 of the pairs at 4.23 Å and none at 5.99 Å) lies 115 meV per Fe higher. An order that turns over less often, as with two layers up and two down, or unevenly, as with one spin in four, lies closer to parallel spins, at +41 meV per Fe with the full k-points, but isn't counted as the best other state. At least one more order whose period is longer than the shortest in its direction lies closer too, and isn't counted either. The list leaves out further states, from +133 up.", "It isn't a half-metal: the minority spin has a gap of 0.26 eV, but the Fermi level lies 0.08 eV above it."]}}